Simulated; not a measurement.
{"formula": "Ho3Co2Ge4", "space_group": "C2/m", "property": "magnetic ground state among collinear orders", "method": {"name": "r²SCAN", "program": "our DFT code", "known_error": "On metals of V to Ni other than oxides and halides in our tests, it told rightly whether a magnet has a net moment or is an antiferromagnet in 82 of 96, made strong magnets' net moments 14% too large on average, and gave moments to 13 of 22 that have no magnetic order. Its competing phases and elements may have used one too. Put on one zero, their energies agreed within 0.13 meV per atom in nine of ten, but about one magnetic run in fifty ended in another state."}, "notes": ["The moments are spins alone, and a site's is that within a sphere whose radius is about 0.4 of its atom's shortest bond.", "Ho is calculated as trivalent, with its 4f electrons held in the core, so their moment and levels are left out. Its PAW file is pslibrary's, regenerated with an added f projector that was set by agreement with VASP.", "r²SCAN puts the magnetic metals Cr, Fe and Co too low in energy beside many of their compounds, so one that has been made can seem unstable, most of all where that element is among its competing phases.", "r²SCAN can give a metal moments that are too large, or that the real one lacks, and can choose the wrong order."], "caution": "Some of these results are doubtful; see the notes after them.", "structure": {"cell": {"a": 10.53, "b": 4.14, "c": 7.989, "beta": 107.95}, "sites": [["Ho", "2a", 0, 0, 0], ["Ho", "4i", 0.3742, 0, 0.3088], ["Co", "4i", 0.3113, 0, 0.6332], ["Ge", "4i", 0.0957, 0, 0.4], ["Ge", "4i", 0.2906, 0, 0.9213]], "relaxed_in": "r²SCAN", "starting_structure": "a calculated one from the Materials Project"}, "values": {"magnetic_order_without_4f_moments": "antiferromagnetic", "kind_of_order_is_decided_in_this_method": true, "net_moment_without_4f_moments_μB_per_formula_unit": 0.0, "site_moments_without_4f_moments_μB": {"Co": [1.16, -1.16]}, "list_of_orders": [{"order": "spins opposed in none of the Co–Co pairs at 3.04 Å, all at 4.98 Å and none at 5.89 Å", "energy_meV_per_magnetic_atom": -10.9}, {"order": "the ground state's order (spins opposed in half of the Co–Co pairs at 3.04 Å, all at 4.98 Å and all at 5.89 Å)", "energy_meV_per_magnetic_atom": -9.5}, {"order": "spins opposed in half of the Co–Co pairs at 3.04 Å, none at 4.98 Å and all at 5.89 Å", "energy_meV_per_magnetic_atom": -2.0}, {"order": "parallel spins", "energy_meV_per_magnetic_atom": 0}, {"order": "spins opposed in all of the Co–Co pairs at 3.04 Å, none at 4.98 Å and none at 5.89 Å", "energy_meV_per_magnetic_atom": 22}]}, "ground_state": {"method": "r²SCAN", "program": "our DFT code", "energy_above_hull_meV_per_atom": 8}, "notes_on_the_results": {"notes": ["By their coarse meshes of k-points, the list's energies can be several meV off.", "Spins are opposed in half of the Co–Co pairs at 2.96 Å and in all at 4.14 Å. The spins form (110) layers 1.4 to 2.4 Å apart, two up and two down.", "This is the lowest state found from 13 collinear starts. The list's distances and energies, per Co, are from rougher runs with fewer k-points, on the structure relaxed from parallel spins. With the two compared states relaxed and with the full k-points, this state lies 18.2 meV per Co below parallel spins. The order that is lowest in the list has no final run to set against this one, so the pattern of the opposed spins is in doubt. The list leaves out further states, from +0.5 up."]}}